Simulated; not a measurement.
{"film": "amorphous In–Ga–Zn oxide (In:Ga:Zn = 1:4:1)", "defect": "one or two trapped holes", "series": "Trapped holes in amorphous In–Ga–Zn oxide (In:Ga:Zn = 1:4:1), from site to site", "method": "Plane-wave PAW DFT in our DFT code, at the one k-point (¼, ¼, ¼) and at the film's own fixed lattice. r²SCAN found the structures, with the middle of a smooth cutoff at 330 eV in the searches and then at 540 eV. HSE06, DD-PBE0 and HISS are single points at those structures, at 510 eV. DD-PBE0 has 1/ε∞ = 0.294 of exact exchange, by the film's calculated ε∞, and HISS is a double range-separated hybrid. An even number of electrons was relaxed without spin, and then tested for a lower magnetic state in r²SCAN, but not in the hybrids. \"HSE06, relaxed\" is no single point, but has each structure converged again in HSE06. At each charge DFT relaxed starting structures about the site. Where a first round of those gave a form of the wanted sort, with an even number of electrons, a learned potential proposed more. The lowest form of that sort was taken, which needn't be the lowest in the cell. Where hops were searched, it then settled, step by step, into any lower minimum that it reaches with its charge kept, either over less than 0.2 eV or, if that minimum is no hop away, by a way no higher than its lowest hop. The film wasn't annealed about it. No atom comes or goes, and charge 0 is the perfect film. At +2 two O are bonded, as a peroxide. The first starts lay within about 3.5 Å of the chosen O, and were followed wherever they relaxed to. At +1 one hole is trapped, within 4.2 Å of the chosen O, and may lie on other atoms. A single hole counts as trapped if two atoms have at least 0.45 of its spin in r²SCAN, by Hirshfeld's moments. r²SCAN tends to spread a hole, and to distort the film too little about it. It may find none where a hybrid would, and the hybrids' single points may bind one too weakly. That, or a missed form, would make the correlation energy U too low. So a hole was also relaxed in HSE06 directly, with the metals pushed back from one O near the defect, and the spin set there. It began from r²SCAN's lowest minimum, or from the form with no hole, and r²SCAN's starts may include its result. In \"HSE06, relaxed\", levels and comparisons between sites take the lower of the two forms, unless that hole went over 4.2 Å away. Where it's over 0.1 eV the lower, those comparisons leave out the other methods' values that involve this charge, as a film's means always do. They leave out those values in every method where HSE06's hole didn't stay at the defect, and r²SCAN's lies over 0.2 eV above one that spread or went elsewhere. A formation energy has the Fermi level at the same method's conduction edge and has Kumagai and Oba's correction for a charge's images. A level (q/q′) is the Fermi level at which those charges' lowest forms tie. Unless they say otherwise, levels are counted from the same method's conduction edge in the perfect cell, with its atoms at rest, so a positive one is in the band. The valence edge is that cell's highest filled level, and a level under it means that the holes would rather be in the band. Two charges' forms may lie at different places, and what is calculated from both then includes the energy of that move. The edges are from a 2×2×2 mesh through Γ. Electrons that spread over more than a quarter of the atoms are the band's, and give no value. Atoms' charges and spins, lengths and harmonic wavenumbers are r²SCAN's, the last with all but the defect's own atoms held. A free energy adds the ideal gases, those atoms' modes and an O₂'s spin states, less the chosen O's three modes for each O of the film that those atoms include or replace, and no other change in the film's vibrations or edges. To see whether the glass itself had relaxed, each of r²SCAN's forms was undone and relaxed, which can miss a gain. A form one hop away wasn't, and may include one. It's the end of a hop that was recorded, and others may end lower. In, Ga and Zn count as bonded to O, F or N within 2.65, 2.35 and 2.5 Å, and to Cl within 0.35 more. Two anions are bonded within 2.1 Å, or 2.3 with Cl. A metal's count of O leaves out an added O₂. Its bond to O is broken or made if it passes that length by 0.15 Å on both sides. Coordinates are in Å from the middle of the defect's anions, or from the O that has most of a lone hole, as are a form's distances to the chosen site and to other forms. The film's change leaves out any atom that is added or taken out, with its bonds.", "film's_making": "The film is modelled by 8 cubic, periodic and stoichiometric cells of 174 atoms, with no surface and no hydrogen of their own. A learned potential cooled each from a melt, at 10 K/ps from 1,900 to 700 K, at no pressure. r²SCAN relaxed the cells to zero pressure, though a cube keeps a shear stress of about 1 GPa, and aged them: it put a vacancy (neutral, and +2) or a proton at each O, or a hydride beside each metal atom, relaxed, undid that and relaxed again, and kept any form that was over 0.04 eV lower with no O–O or metal–metal bond. A wider search can still find lower ones. A sputtered or ALD film isn't made so, and its structure may differ.", "known_errors": "At 30 sites of ten such defects in three compositions, r²SCAN's search was repeated with up to twice the starts and other random shakes. Of their 55 forms, 51 kept their energy within 0.05 eV. The other four differed by 0.3 to 0.5 eV (20 to 35% of r²SCAN's mean gap), two each way, so a search can miss a lower form. In cells four times as large, relaxed again in r²SCAN at the lower cutoff and with no new search, 55 formation energies moved by 0.13 eV, and 39 levels by 0.12 (root mean squares; both about 9% of that gap). Those of charged added O, of two holes and of two trapped electrons moved by up to 0.5. One lone hole spread further there. At the same structures, 16 r²SCAN levels differed in VASP by 0.04 eV, and 47 formation energies by 0.08 (root mean squares; 3 and 6% of that gap). From each method's conduction edge, 27 two-electron levels of added O, and of N, F or Cl in an O's place, lay on average 0.60 eV higher in r²SCAN than in the RPA with G₀W₀'s edge, and 0.42 higher in HSE06 (20 and 14% of G₀W₀'s gap). DD-PBE0's and HISS's differed from the RPA's by 2 and 4% of it (root mean squares).", "lab_check": "No energy or level of this defect in an amorphous film was compared with a measurement, so those and their trends with composition are unchecked. We found no sound measured energy of a peroxide of In, Ga or Zn. In crystals, the enthalpies of making Li₂O₂, SrO₂ and BaO₂ from their metals' oxides and O₂ were compared with measured ones, at 298 K and with r²SCAN's harmonic modes. HSE06's were too high by 0.29 eV for each added O (a root mean square; 49% of their size), which misses our bar of 0.2 eV, DD-PBE0's by 49%, HISS's by 41% and r²SCAN's by 27%. HSE06's changes between metals were off by 17% of the measured changes, within our bar of 50%. In crystalline β-Ga₂O₃ a spin resonance is put down to a hole that traps itself on one O, though that is disputed. r²SCAN's search found none there, which is a miss. HSE06's direct relaxation was added after that, and so doesn't count, but traps one, with its level 0.14 eV (3% of the gap) over the valence edge. HSE06's gap of amorphous InGaZnO₄ is 21% under measured ones, and DD-PBE0's and HISS's are 8 to 9% over.", "cell": {"atoms": "In12 Ga48 Zn12 O102", "side_Å": 12.91, "film's_density_g/cm³": 5.53}, "site": "cell 1, site 154, an O that was chosen for having the largest share of its cell's highest filled level in r²SCAN, though its defect then led to a lower form of the cell", "that_O_in_the_perfect_film": {"Bader_charge_e": -1.3, "electron's_potential_energy_over_the_mean_at_O_eV": -0.34}, "cell's_gap_eV": {"r²SCAN": 1.79, "DD-PBE0": 4.06, "HISS": 3.89}, "calculated_static_permittivity_in_the_correction": 11.9, "charges": [{"charge": "+2", "starting_structures": "51, of which 5 shared their charge with a band, or had no bond to hold it", "it_is": "a peroxide ion", "bonds": ["O–O at 1.480 Å"], "its_anions": [{"atom": "O"}, {"atom": "O", "its_metals_(and_how_many_O_each_has)": "Ga at 1.88 Å (4 O)", "Bader_charge_e": -0.7}], "from_the_chosen_site_Å": 3.09, "film's_change": {"furthest_move": "O by 3.09 Å", "move_over_0.5_Å": "5 O, 3 Zn and 1 Ga", "bonds_broken": "3 In–O, 5 Ga–O and 2 Zn–O", "bonds_made": "4 In–O, 3 Ga–O and 5 Zn–O"}, "its_own_atoms'_wavenumbers_cm⁻¹": [909, 562, 504, 332, 267, 185], "of_which_the_images'_correction_in_r²SCAN_eV": 0.3}, {"charge": "+1", "starting_structures": "13, of which 12 trapped their charge on other atoms", "atoms_with_at_least_0.1_of_the_hole's_spin": [{"atom": "O", "its_metals_(and_how_many_O_each_has)": "Ga at 1.83 Å (5 O), In at 2.09 Å (5 O)", "Bader_charge_e": -0.95, "spin": 0.53}, {"atom": "O", "its_metals_(and_how_many_O_each_has)": "Ga at 1.82 Å (4 O), Ga at 2.07 Å (5 O)", "Bader_charge_e": -1.08, "spin": 0.42, "from_the_first_Å": 2.2}], "from_the_chosen_site_Å": 3.87, "film's_change": {"furthest_move": "O by 3.46 Å", "move_over_0.5_Å": "5 O, 2 Zn and 1 Ga", "bonds_broken": "3 In–O, 5 Ga–O and 2 Zn–O", "bonds_made": "3 In–O, 3 Ga–O and 2 Zn–O"}, "of_which_the_images'_correction_in_r²SCAN_eV": 0.02, "the_hole_as_it_relaxed_in_HSE06_directly,_with_that_method's_lengths_and_spins": {"atoms_with_at_least_0.1_of_the_hole's_spin": [{"atom": "O", "its_metals_(and_how_many_O_each_has)": "Zn at 2.02 Å (4 O), Ga at 2.14 Å (5 O), In at 2.15 Å (6 O)", "spin": 0.82}], "from_the_chosen_site_Å": 7.15, "from_the_other_charges'_forms_Å": {"+2": 7.2}, "film's_change": {"furthest_move": "O by 0.41 Å"}, "notes": ["Here the hole went to an O 7.2 Å from the chosen one, so this form isn't counted in the levels."]}}], "between_the_charges'_forms_in_r²SCAN_Å": {"+2 and +1": 1.1}, "notes": ["Adding this defect and undoing it lowered the cell by 0.15 eV in r²SCAN, so the search began again from the lower cell, in which the chosen O may have moved, and all values are counted from that.", "At charge +2, a lower form was kept from the search before that. Its film's change may include the difference between the two cells.", "At charge +1, the film doesn't go back once the defect is undone, but in r²SCAN stays 0.43 eV over where it began."], "note_on_the_runs": "A run of rough relaxations has up to four, with the time of all and the steps of the longest.", "run_times": ["rough r²SCAN relaxations of a search, in our DFT code, 56 runs (174 atoms): 94 to 3,357 s each on 4 vCPUs (AMD EPYC, Intel Xeon).", "relaxations with a learned potential, and not DFT, 2 runs (174 atoms): 6 to 7 s each on one shared H100.", "r²SCAN relaxation and single point, in our DFT code, 5 runs (174 atoms): 264 to 387 s each on 8 vCPUs (AMD EPYC, Intel Xeon).", "single points in HSE06, DD-PBE0, HISS, with the search for lower states, in our DFT code, 3 runs (174 atoms): 41 to 125 s each on one H100.", "HSE06 relaxation and single point, in our DFT code, 4 runs (174 atoms): 24 to 91 s each on one H100.", "r²SCAN force constants by finite differences, in our DFT code, 2 runs (174 atoms): 191 to 1,044 s each on 8 vCPUs (AMD EPYC, Intel Xeon).", "r²SCAN relaxation and single point, in our DFT code (174 atoms): 13 s on one H100.", "rough r²SCAN relaxations of a search, in our DFT code (174 atoms): 8 s on one H200.", "single points in r²SCAN, HSE06, DD-PBE0, HISS, with the search for lower states, in our DFT code (174 atoms): 142 s on one H100.", "single points in HSE06, with the search for lower states, in our DFT code (174 atoms): 38 s on one H100."]}